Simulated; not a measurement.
{"formula": "TaMnAl2", "space_group": "P4mm", "property": "magnetic ground state among collinear orders", "method": {"name": "r²SCAN", "program": "dft", "known_error": "On metals of V to Ni other than oxides and halides in our tests, it told rightly whether a magnet has a net moment or is an antiferromagnet in 82 of 96, made strong magnets' net moments 14% too large on average, and gave moments to 13 of 22 that have no magnetic order. Its competing phases and elements may have used any of our builds. Put on one zero, their energies agreed within 0.13 meV per atom in nine of ten, but about one magnetic run in fifty ended in another state."}, "notes": ["The values leave out spin–orbit coupling."], "values": {"magnetic_order": "none", "kind_of_order_is_decided_in_this_method": true, "net_moment_μB_per_formula_unit": 0.0}, "structure": {"cell": {"a": 3.076, "c": 6.094}, "sites": [["Ta", "1a", 0, 0, 0], ["Mn", "1b", 0.5, 0.5, 0.2312], ["Al", "1a", 0, 0, 0.4503], ["Al", "1b", 0.5, 0.5, 0.7146]], "relaxed_in": "r²SCAN", "starting_structure": "a calculated one from the Alexandria database"}, "ground_state": {"method": "r²SCAN", "program": "dft", "energy_above_hull_meV_per_atom": 196}, "notes_on_the_results": {"notes": ["This is the lowest state found from 12 collinear starts. With the two compared states relaxed and with the full k-points, this state lies 135 meV per Mn below parallel spins."]}}